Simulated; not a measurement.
{"material": "amorphous SiO₂/largely crystalline HfO₂ with an oxide layer of 75% Ra and 25% Y", "family": "dipole layers between amorphous silica and largely crystalline hafnia", "design": {"dopant": "Ra", "codopant": "Y", "share": 25}, "added_cations_1e14_per_cm2": {"Ra": 5.44, "Y": 1.81}, "method": "Learned potentials made this structure. NEP89 quenched the two films, and PET-MAD relaxed them, and then, with every mass set to 25 u, melted the middle of the stack at 5000 K, held it at 3200 K for 4.5 ps, cooled it to 1400 K in 9 ps and then to 100 K, and relaxed it. r²SCAN at 500 eV (PAW, Γ point, dipole correction) then relaxed it for up to 12 steps, towards 0.12 eV/Å. Atoms tagged 0 stayed where the potentials put them, and those tagged 2 moved as one body. The undoped stacks' and crystalline oxides' values were calculated beforehand in the DFT code, with the same PAW files. A threshold shift is the vacuum step of a blank, which is the same stack with a layer of HfO₂, less this stack's.", "check_against_measurements": "This method missed its check: for six elements, differences between mean shifts were 0.32 V off, where 0.25 was allowed and predicting no change gives 0.44. That supports a large change's direction, and not its size. The other quantities are unchecked. No measured shift was compared for Ra. Measured with Y alone, in other stacks: −0.14 V for 0.1 nm of its oxide, and −0.22 V for 0.7 nm (Zheng et al., IEEE Transactions on Electron Devices, 2022).", "limits": "There is no silicon channel, gate metal or fixed charge, and the layer was put at the interface by hand. The potentials have no explicit long-range electrostatics. PET-MAD's energies favour large dipoles more than r²SCAN's do, so it probably exaggerates differences between layers. The slab's free faces can set its gap. The melt's height is fixed by an assumed volume for each oxide, which the added thickness mostly repeats.", "note": "This is one small glass. Its step scatters from glass to glass by 0.6 to 1.2 V, depending on the layer, so only the mean of many is a prediction. A state's shares are as the DFT code divides it among the atoms, and another division would give other shares.", "zero_of_the_shifts": "The blank only adds HfO₂ to HfO₂, which should shift nothing, yet its vacuum step lies 0.26 ± 0.05 V from that of the stack with no layer, for an unknown cause. So the zero of these shifts is unsure by about that much, and those from the blank were mostly more negative than the measured ones.", "threshold_shift_of_all_cells_V": {"mean": -0.952, "standard_error": 0.089, "cells": 128, "mean_from_the_stack_with_no_layer": -0.687}, "r2SCAN": {"vacuum_step_hafnia_less_silica_eV": -0.912, "slab_gap_eV": 3.93, "highest_filled_state_shares": {"O": 0.95, "Si": 0.0, "Hf": 0.05, "Ra": 0.0, "Y": 0.0}, "lowest_empty_state_shares": {"O": 0.56, "Si": 0.02, "Hf": 0.11, "Ra": 0.27, "Y": 0.04}, "threshold_shift_V": -0.19, "largest_force_left_eV_per_angstrom": 0.383, "dopants": {"Ra": {"effective_coordination_number": 5.61, "oxygen_bond_angstrom": 2.8, "share_of_its_oxygens_on_Si": 0.42, "share_of_its_oxygens_on_Hf": 0.58}, "Y": {"effective_coordination_number": 4.55, "oxygen_bond_angstrom": 2.22, "share_of_its_oxygens_on_Si": 0.4, "share_of_its_oxygens_on_Hf": 0.6}}, "Si_O_Si_bridges": 44, "oxygens_on_one_Si": 8, "O_O_bonds": 0}, "structure_from_the_learned_potentials": {"cell_angstrom": [10.5, 10.5, 30.0], "elements": "O Si O Si O O Si Si O Si O Si O O O O Si O O O O Si Si O O O Si O O O O O Si O O O O Si O O O O Si O O Si Si Si O O O Si O O Si O O O O O O Si Si O O O O O Si Si Si Si O O O O O Hf O Hf O Hf O O O O Hf O O O Hf O O O Hf Hf O O O O O Hf O O O Hf O O O O O Hf Hf Hf Hf Hf Hf O O Hf O O O O Hf Hf O Hf O O Hf O Hf O O O O Hf Hf Hf O O O O Ra Ra O Ra Ra O Ra O O O Y O O O O Y Ra", "tags": "11000111100000111010100001100110101010001001010000001100100111111111110012121112111122121221121111122122122212211212212221221212222211112212121111111111111111111", "positions_angstrom": [[2.022, 9.443, 17.317], [8.307, 2.446, 12.797], [5.775, 4.204, 5.593], [0.482, 7.724, 6.236], [7.397, 4.171, 7.603], [0.858, 6.268, 12.568], [6.661, 1.12, 10.602], [5.247, 9.228, 14.312], [8.244, 2.019, 14.299], [7.151, 4.893, 6.156], [1.87, 5.605, 8.472], [2.647, 4.184, 8.482], [4.549, 8.046, 6.494], [10.038, 4.964, 7.468], [6.905, 2.42, 9.677], [6.885, 5.325, 10.508], [6.327, 6.69, 9.838], [0.224, 9.252, 5.692], [7.633, 7.664, 9.743], [6.677, 8.81, 7.607], [7.548, 1.27, 11.949], [1.114, 0.074, 6.144], [10.056, 5.0, 5.836], [2.691, 8.866, 8.397], [0.391, 0.531, 7.513], [2.651, 5.291, 14.468], [2.202, 5.435, 12.951], [0.072, 7.45, 7.812], [1.223, 1.496, 5.363], [10.275, 5.743, 10.016], [3.122, 3.749, 9.995], [8.544, 4.627, 5.332], [4.045, 0.491, 12.091], [0.797, 4.043, 5.356], [1.879, 3.988, 12.311], [3.434, 2.932, 5.647], [6.967, 10.192, 9.939], [5.918, 7.465, 7.125], [4.088, 4.281, 7.746], [10.306, 6.548, 5.354], [4.57, 8.949, 15.742], [8.363, 1.619, 7.698], [0.286, 5.98, 8.492], [7.53, 3.882, 12.644], [2.669, 10.062, 6.198], [7.408, 5.362, 12.039], [9.507, 0.617, 8.32], [7.537, 9.067, 8.953], [5.611, 6.534, 8.417], [2.092, 7.518, 6.184], [8.942, 9.605, 8.425], [4.738, 3.371, 6.55], [9.765, 2.561, 12.09], [9.642, 1.157, 9.82], [7.131, 2.637, 8.087], [1.788, 3.089, 7.61], [8.778, 6.241, 12.173], [5.706, 2.26, 7.32], [6.842, 6.506, 6.188], [6.159, 6.004, 12.916], [3.281, 1.957, 12.273], [0.017, 1.487, 11.132], [4.855, 6.881, 12.328], [5.301, 7.402, 10.873], [3.519, 6.002, 12.128], [5.144, 1.036, 11.044], [6.841, 9.129, 14.435], [1.345, 2.126, 10.482], [2.481, 2.962, 11.249], [10.235, 6.581, 11.416], [1.808, 2.898, 5.972], [3.081, 8.616, 6.832], [9.031, 7.967, 20.862], [2.004, 9.088, 24.664], [5.426, 5.096, 16.569], [5.504, 9.085, 24.66], [7.953, 5.95, 18.725], [0.22, 6.899, 20.524], [6.961, 8.455, 19.48], [3.755, 2.688, 24.226], [8.945, 2.771, 20.662], [3.702, 1.546, 20.604], [3.782, 8.276, 19.207], [5.467, 0.505, 20.988], [3.757, 4.158, 22.835], [7.256, 4.156, 22.844], [5.143, 3.751, 17.998], [2.013, 6.644, 24.608], [1.956, 0.234, 21.032], [0.254, 4.16, 22.848], [7.254, 2.683, 24.231], [1.906, 7.949, 20.824], [7.525, 0.672, 19.129], [9.004, 6.644, 24.616], [3.655, 6.722, 20.479], [0.16, 1.611, 20.526], [0.302, 5.541, 18.939], [4.714, 0.138, 13.557], [1.986, 5.451, 20.961], [2.008, 3.836, 24.656], [7.258, 1.431, 22.644], [8.748, 9.462, 19.482], [3.763, 6.686, 22.65], [0.247, 1.434, 22.65], [0.152, 8.353, 18.906], [5.507, 5.275, 23.132], [0.252, 9.406, 22.85], [7.257, 6.684, 22.653], [9.041, 5.43, 20.995], [3.753, 9.406, 22.843], [9.002, 3.835, 24.664], [9.046, 4.303, 19.295], [1.895, 4.27, 19.196], [3.756, 7.937, 24.237], [2.014, 9.399, 19.412], [0.254, 7.939, 24.244], [9.004, 5.276, 23.14], [2.961, 3.259, 17.73], [5.506, 1.392, 24.596], [7.254, 7.936, 24.24], [3.753, 1.431, 22.644], [9.223, 0.188, 21.032], [7.256, 9.403, 22.846], [5.506, 6.642, 24.61], [0.046, 9.238, 16.837], [0.253, 2.688, 24.234], [5.462, 2.254, 16.798], [5.505, 0.02, 23.127], [0.256, 6.686, 22.658], [9.002, 9.087, 24.668], [2.003, 0.023, 23.133], [5.502, 3.834, 24.657], [7.35, 6.791, 20.47], [0.364, 0.381, 18.912], [1.988, 2.76, 20.512], [8.611, 9.434, 17.407], [2.003, 1.396, 24.601], [9.003, 0.023, 23.134], [6.989, 1.941, 20.48], [2.007, 5.276, 23.134], [0.207, 0.572, 16.055], [9.0, 1.393, 24.607], [7.271, 3.399, 18.746], [5.524, 5.961, 20.901], [5.41, 10.01, 17.921], [3.076, 6.905, 16.43], [3.177, 9.824, 11.488], [4.852, 3.404, 14.5], [9.24, 9.388, 13.308], [4.588, 8.028, 13.387], [7.688, 6.884, 16.23], [0.444, 0.129, 11.813], [10.171, 7.959, 15.461], [3.258, 0.612, 18.884], [1.715, 1.388, 17.414], [0.146, 3.004, 18.615], [10.468, 8.111, 11.052], [5.114, 2.859, 19.979], [3.582, 5.43, 18.899], [1.615, 9.331, 10.186], [8.326, 1.674, 16.726]]}, "structure_after_r2SCAN": {"cell_angstrom": [10.5, 10.5, 30.0], "elements": "O Si O Si O O Si Si O Si O Si O O O O Si O O O O Si Si O O O Si O O O O O Si O O O O Si O O O O Si O O Si Si Si O O O Si O O Si O O O O O O Si Si O O O O O Si Si Si Si O O O O O Hf O Hf O Hf O O O O Hf O O O Hf O O O Hf Hf O O O O O Hf O O O Hf O O O O O Hf Hf Hf Hf Hf Hf O O Hf O O O O Hf Hf O Hf O O Hf O Hf O O O O Hf Hf Hf O O O O Ra Ra O Ra Ra O Ra O O O Y O O O O Y Ra", "tags": "11000111100000111010100001100110101010001001010000001100100111111111110012121112111122121221121111122122122212211212212221221212222211112212121111111111111111111", "positions_angstrom": [[1.916, 10.13, 17.529], [8.05, 2.341, 12.89], [5.775, 4.204, 5.593], [0.482, 7.724, 6.236], [7.397, 4.171, 7.603], [0.684, 6.01, 12.576], [6.533, 1.111, 10.548], [5.447, 9.377, 14.209], [7.817, 2.015, 14.403], [7.151, 4.893, 6.156], [1.87, 5.605, 8.472], [2.647, 4.184, 8.482], [4.549, 8.046, 6.494], [10.038, 4.964, 7.468], [6.87, 2.427, 9.668], [6.782, 5.313, 10.483], [6.301, 6.714, 9.85], [0.224, 9.252, 5.692], [7.626, 7.657, 9.726], [6.677, 8.81, 7.607], [7.276, 1.25, 11.964], [1.114, 0.074, 6.144], [10.056, 5.0, 5.836], [2.691, 8.866, 8.397], [0.391, 0.531, 7.513], [2.598, 5.708, 14.551], [2.194, 5.619, 13.025], [0.072, 7.45, 7.812], [1.223, 1.496, 5.363], [10.227, 5.795, 9.998], [3.109, 3.726, 9.992], [8.544, 4.627, 5.332], [4.014, 0.44, 12.008], [0.797, 4.043, 5.356], [2.391, 4.07, 12.574], [3.434, 2.932, 5.647], [6.959, 10.212, 9.891], [5.918, 7.465, 7.125], [4.088, 4.281, 7.746], [10.306, 6.548, 5.354], [5.034, 9.276, 15.763], [8.363, 1.619, 7.698], [0.286, 5.98, 8.492], [7.45, 3.843, 12.596], [2.669, 10.062, 6.198], [7.268, 5.324, 12.027], [9.507, 0.617, 8.32], [7.537, 9.067, 8.953], [5.611, 6.534, 8.417], [2.092, 7.518, 6.184], [8.942, 9.605, 8.425], [4.738, 3.371, 6.55], [9.595, 2.185, 12.352], [9.621, 1.264, 9.786], [7.131, 2.637, 8.087], [1.788, 3.089, 7.61], [8.637, 6.196, 12.145], [5.706, 2.26, 7.32], [6.842, 6.506, 6.188], [5.965, 5.929, 12.868], [3.139, 1.823, 12.135], [-0.03, 1.544, 11.125], [4.787, 7.027, 12.35], [5.322, 7.473, 10.895], [3.311, 6.409, 12.094], [4.975, 0.954, 10.802], [7.008, 9.141, 14.058], [1.028, 2.688, 10.733], [2.467, 3.054, 11.323], [10.113, 6.534, 11.46], [1.808, 2.898, 5.972], [3.081, 8.616, 6.832], [8.787, 8.748, 21.031], [1.752, 9.902, 24.86], [5.232, 5.709, 16.706], [5.252, 9.9, 24.856], [7.663, 6.654, 18.945], [-0.021, 7.678, 20.712], [6.757, 9.188, 19.58], [3.503, 3.502, 24.422], [8.707, 3.538, 20.862], [3.484, 2.316, 20.784], [3.614, 9.092, 19.514], [5.234, 1.278, 21.188], [3.505, 4.972, 23.031], [7.004, 4.971, 23.04], [4.939, 4.39, 18.12], [1.761, 7.459, 24.804], [1.713, 1.007, 21.235], [0.002, 4.975, 23.043], [7.002, 3.498, 24.426], [1.669, 8.71, 21.037], [7.273, 1.389, 19.252], [8.752, 7.458, 24.811], [3.417, 7.496, 20.67], [-0.069, 2.373, 20.711], [0.034, 6.295, 19.153], [4.8, 0.211, 13.433], [1.734, 6.215, 21.163], [1.756, 4.651, 24.852], [7.006, 2.246, 22.84], [8.516, 10.229, 19.631], [3.511, 7.5, 22.845], [-0.005, 2.249, 22.845], [-0.04, 9.119, 19.118], [5.255, 6.089, 23.328], [-0.0, 10.22, 23.046], [7.005, 7.498, 22.849], [8.786, 6.21, 21.198], [3.501, 10.22, 23.039], [8.75, 4.649, 24.86], [8.796, 5.055, 19.504], [1.659, 5.059, 19.386], [3.504, 8.751, 24.432], [1.831, 10.149, 19.617], [0.002, 8.754, 24.439], [8.752, 6.09, 23.335], [2.743, 4.036, 17.928], [5.254, 2.206, 24.792], [7.002, 8.75, 24.436], [3.501, 2.245, 22.84], [8.942, 0.982, 21.207], [7.004, 10.218, 23.041], [5.254, 7.456, 24.805], [-0.054, 9.943, 17.035], [0.001, 3.502, 24.43], [5.223, 2.864, 16.979], [5.253, 0.834, 23.322], [0.004, 7.501, 22.854], [8.75, 9.902, 24.864], [1.751, 0.838, 23.328], [5.25, 4.648, 24.852], [7.107, 7.565, 20.644], [0.147, 1.137, 19.111], [1.76, 3.525, 20.68], [8.487, 10.172, 17.555], [1.751, 2.21, 24.796], [8.751, 0.838, 23.329], [6.773, 2.663, 20.611], [1.755, 6.091, 23.33], [0.103, 1.276, 16.234], [8.748, 2.207, 24.803], [7.04, 4.094, 18.924], [5.279, 6.738, 21.111], [5.134, 10.701, 18.018], [3.05, 7.483, 16.451], [3.225, 9.642, 11.573], [4.767, 3.827, 14.589], [9.437, 9.663, 13.395], [4.648, 8.108, 13.511], [7.398, 7.76, 16.513], [0.661, 0.173, 11.508], [10.213, 8.601, 15.699], [3.024, 1.383, 19.084], [1.486, 2.178, 17.648], [-0.083, 3.756, 18.802], [10.425, 8.08, 11.243], [4.879, 3.621, 20.157], [3.266, 6.291, 19.049], [1.679, 9.104, 10.286], [8.198, 2.378, 16.894]]}, "run_times": ["melt and quench of 2 cells with the learned potential PET-MAD, 64 runs (161 atoms): 4,298 to 8,013 s each on 4 vCPUs (AMD EPYC).", "r²SCAN relaxation, 128 runs (161 atoms): 317 to 2,439 s each on 16 vCPUs (AMD EPYC, Intel Xeon).", "HSE06 single point, 4 runs (161 atoms): 705 to 939 s each on 16 vCPUs (AMD EPYC, Intel Xeon)."]}